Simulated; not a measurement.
{"formula": "Cu2MnSb", "space_group": "P4/mmm", "property": "Bader charges", "method": {"name": "r²SCAN, with Bader's analysis of the density", "program": "our DFT code", "known_error": "In our tests on over 100 crystals, our DFT code's and VASP's mean charges of an element differed by 0.01 e in the median, and by about 0.3 e at most, in perchlorates, where our DFT code's match a calculation with all the electrons."}, "notes": ["A Bader charge is not an oxidation state: in a salt it's usually smaller, and in an alloy it also counts how the atoms share the space.", "Our own script averages the atoms' charges, and gives any maximum of the density on a bond between two like atoms of a non-metal or metalloid to those atoms.", "Electrons between the atoms, as in an electride, count as an atom's unless the density has a maximum there.", "The values leave out spin–orbit coupling.", "The remaining notes are on the crystal's structure and ground state.", "r²SCAN can give a metal moments that are too large, or that the real one lacks, and can choose the wrong order."], "structure": {"cell": {"a": 3.931, "c": 3.929}, "sites": [["Cu", "2e", 0, 0.5, 0.5], ["Mn", "1a", 0, 0, 0], ["Sb", "1c", 0.5, 0.5, 0]], "relaxed_in": "r²SCAN", "starting_structure": "a calculated one from the Alexandria database"}, "values": {"mean_charges_e": {"Cu": -0.13, "Mn": 0.67, "Sb": -0.41}, "mean_basin_volumes_Å3": {"Cu": 13.5, "Mn": 12.2, "Sb": 21.5}}, "ground_state": {"method": "r²SCAN", "program": "our DFT code", "energy_above_hull_meV_per_atom": 139, "magnetic_order": "antiferromagnetic"}, "run_times": {"this_property": ["Our DFT code, r²SCAN single point with Bader charges (8 atoms, 1,728 k-points, spin-polarised): 46 s on 16 vCPUs (AMD EPYC)."]}}